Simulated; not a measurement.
{"formula": "LaHICl", "space_group": "P6_3mc", "property": "band gap", "method": {"name": "HSE06, without phonons or spin–orbit coupling, but for the values that name the coupling", "program": "dft"}, "notes": ["HSE06's band edges were sought on its k-mesh, at points where the ground state's bands lie at or near their edges, and where its own levels pointed to a narrower gap. So a place that symmetry doesn't fix is usually taken from those bands, and is only rough.", "The change that spin–orbit coupling makes to the gap is from HSE06 made self-consistent with it.", "Coordinates of k are in the reciprocal axes of the conventional cell."], "structure": {"cell": {"a": 4.132, "c": 14.163}, "sites": [["La", "2a", 0, 0, 0], ["H", "2b", "1/3", "2/3", 0.0037], ["I", "2b", "1/3", "2/3", 0.6573], ["Cl", "2b", "1/3", "2/3", 0.3794]], "relaxed_in": "r²SCAN+rVV10", "starting_structure": "a calculated one from the Open Quantum Materials Database"}, "values": {"band_gap_eV": 4.52, "gap_type": "indirect", "valence_top_at": "near k = (0.07, 0.01, 0)", "conduction_bottom_at": "Γ", "least_direct_gap_eV": 4.59, "least_direct_gap_at": "near k = (0.04, 0.02, 0)", "band_gap_with_spin_orbit_eV": 4.24, "least_direct_gap_with_spin_orbit_eV": 4.29}, "ground_state": {"method": "r²SCAN+rVV10", "program": "dft", "energy_above_hull_meV_per_atom": 3, "band_gap_eV": 3.74, "band_gap_with_spin_orbit_eV": 3.5, "magnetic_order": "none"}, "notes_on_the_results": {"notes": ["At their nearest, the two edges' k-points lie 0.13 Å⁻¹ apart."], "on_the_method": {"known_error": "In our tests on ten ionic halides to which it gave 4 to 6 eV, HSE06 was 1.1 to 2.6 eV narrower than the measured band gap."}}, "run_times": {"this_property": ["HSE06 single point with band energies, 2 runs (8 atoms): 17 s (32 k-points, bands at 4 k-points) and 31 s (50 k-points, bands at 7 k-points) on 16 vCPUs (Intel Xeon).", "HSE06+SOC single point with band energies (8 atoms, 32 k-points, bands at 4 k-points): 4.1 min on 16 vCPUs (Intel Xeon).", "Together these used 78 vCPU-minutes."]}}